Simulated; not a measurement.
{"reaction": "MoCl5(OiPr) → MoCl5 + OiPr", "what": "Loss of OiPr from pentachloro(isopropoxo)molybdenum as a radical, in the gas", "ligands": {"OiPr": "isopropoxo"}, "about": "Each species is calculated as one uncharged molecule in vacuum, in its lowest form found, whatever its form in a real solid, liquid or vapour. Molecules are chosen to fill series, and some have never been made.", "series": ["Loss of X from MoCl5X as a radical, in the gas", "Loss of OiPr from Mo(OiPr)Z5 as a radical, in the gas"], "method": {"program": "The DFT code, in Gaussian basis sets, with all electrons and scalar relativity (X2C).", "structures": "Shapes, conformers and spins were searched with the learned potential OrbMol-v2. The lowest few of each spin were then relaxed in PBE0-D3(BJ), which also gave the harmonic vibrations. That used x2c-TZVPPall on C and H, and the energies' basis on other atoms.", "energies": "Single points on those structures, each with a search for lower electronic states, in x2c-TZVPPall (quadruple zeta from K on) with added diffuse functions, and with no counterpoise correction. Open shells are unrestricted, and so is a singlet where that lowers it. Each species has the spin that is lowest in ωB97M-V, which is the main method. ωB97M(2) is a double hybrid. Its second-order term can fail badly for a partly filled d shell, above all in the first row.", "CCSD(T)": "On restricted Hartree–Fock orbitals, in x2c-TZVPPall, plus MP2's change on going to x2c-QZVPPall with added diffuse functions. Hf to Hg instead have cc-pwCVTZ-PP and cc-pwCVQZ-PP, with core potentials. The valence is correlated, with any shells just under it, and the rest is frozen. It isn't extrapolated to a complete basis.", "thermal_terms": "An ideal gas at 1 bar, of rigid rotors with PBE0-D3(BJ)'s unscaled harmonic vibrations. The entropy of modes under about 100 cm⁻¹ is damped by Grimme's formula. Only one conformer counts, so entropies and free energies of floppy molecules are rough. All the methods share these terms, and the spin–orbit shift.", "charges_and_bond_orders": "Intrinsic charges and spin populations come from the DFT code's own form of intrinsic atomic orbitals, and bond orders are Wiberg–Mayer indices in similar orbitals.", "spin_orbit_coupling": "Its shift is that of self-consistent two-component PBE0, in a triple-zeta basis with spin–orbit core potentials on heavy atoms. A light degenerate radical has its first-order lowering instead, and a free F, Cl or Br atom has its hydride's shift plus that lowering (an atom's from the DFT code's built-in PBE atom)."}, "check_against_measurements": "This reaction counts as unchecked, as the check had too few cases like it. On 30 measured transition metals' bond enthalpies (nearly all to F, Cl or methyl, and none of them to Zr or Hf), ωB97M-V is off by a mean of 18 kJ/mol (4.8%), and passes the marks that were set beforehand.", "check_of_the_search": "Of 139 random reactions that were searched again, with 2.5 times the effort and other random starts, 0 of 263 species and 2 of 32 saddles came out over 4 kJ/mol lower. The largest fall in a barrier was 41 kJ/mol (13%). The reaction enthalpies moved by a mean of 0.1 kJ/mol (0.04%). That leaves out 1 whose repeat hadn't ended.", "doubts": ["Some of these results are doubtful; see the notes after them."], "products_less_reactants": {"enthalpy_at_298_K_kJ_per_mol": {"ωB97M-V": 170.5, "PBE0-D3(BJ)": 189.0, "r²SCAN-D4": 219.2, "ωB97M(2)": 220.5, "CCSD(T)": 210.1}, "agreement": "The 5 values agree on its sign. They span 50 kJ/mol, or 29% of ωB97M-V's.", "its_parts_kJ_per_mol": {"ωB97M-V electronic energy": 182.3, "spin–orbit shift": -1.8, "PBE0-D3(BJ) zero-point energy": -10.8, "heating to 298 K": 0.8}, "PBE0-D3(BJ)_entropy_at_298_K_J_per_mol_K": 186, "ωB97M-V_Gibbs_energy_at_1_bar_kJ_per_mol": {"298 K": 115, "500 K": 76, "700 K": 36}, "D3(BJ)_dispersion's_part_of_PBE0's_value_kJ_per_mol": 21.7}, "the_broken_bond_in_PBE0-D3(BJ)": {"ligand": "OiPr", "distances_Å": {"Mo–O": 1.789}, "bond_order": 1.19, "relaxed_force_constant_N_per_m": 455, "ligand's_intrinsic_charge_e": 0.01, "ligand's_Bader_charge_e": -0.23, "electronic_energy_to_part_the_unrelaxed_fragments_kJ_per_mol": 320, "their_relaxation_afterwards_kJ_per_mol": {"the rest": -112, "the ligand": -7}}, "ceilings_on_the_rate": {"method": "A rough ceiling, as no path was searched: the equilibrium constant, times the rate at which the two products would rejoin if every collision of hard spheres 5 Å across did so, and at most kT/h. A barrier to rejoining, a change of spin or the need to line up makes the real rate lower, perhaps by powers of ten. It's the forward rate alone, in the high-pressure limit, so a small molecule at a reactor's pressure can be far slower, and a surface far faster. The rates aren't checked against measurements, and an error of 10 kJ/mol changes one 8-fold at 300 °C. The methods share their entropies, whose error can be tenfold too, and isn't in the spread.", "200 °C": {"log10_of_the_rate_per_s": {"ωB97M-V": 0.8, "PBE0-D3(BJ)": -1.2, "r²SCAN-D4": -4.6, "ωB97M(2)": -4.7, "CCSD(T)": -3.6}, "spread_across_methods_in_powers_of_ten": 5.5, "in_ωB97M-V": {"set_by": "the products' parting", "ΔH_kJ_per_mol": 169, "log10_of_the_prefactor_of_exp(−ΔH/RT)_per_s": 19.5}}, "300 °C": {"log10_of_the_rate_per_s": {"ωB97M-V": 4.1, "PBE0-D3(BJ)": 2.4, "r²SCAN-D4": -0.3, "ωB97M(2)": -0.4, "CCSD(T)": 0.5}, "spread_across_methods_in_powers_of_ten": 4.6, "in_ωB97M-V": {"set_by": "the products' parting", "ΔH_kJ_per_mol": 168, "log10_of_the_prefactor_of_exp(−ΔH/RT)_per_s": 19.5}}, "400 °C": {"log10_of_the_rate_per_s": {"ωB97M-V": 6.4, "PBE0-D3(BJ)": 5.0, "r²SCAN-D4": 2.7, "ωB97M(2)": 2.6, "CCSD(T)": 3.4}, "spread_across_methods_in_powers_of_ten": 3.9, "in_ωB97M-V": {"set_by": "the products' parting", "ΔH_kJ_per_mol": 167, "log10_of_the_prefactor_of_exp(−ΔH/RT)_per_s": 19.4}}}, "species": [{"species": "MoCl5(OiPr)", "name": "pentachloro(isopropoxo)molybdenum", "formula": "C3H7Cl5MoO", "spin": "singlet", "starts_relaxed": {"by the learned potential": 32, "by DFT, until clearly higher": 3}, "in_PBE0-D3(BJ)": {"bonds_to_the_centre": [{"ligand": "Cl", "count": 2, "distances_Å": {"Mo–Cl": 2.303}, "bond_order": 0.85, "relaxed_force_constant_N_per_m": 168, "ligand's_intrinsic_charge_e": -0.28}, {"ligand": "Cl", "count": 1, "distances_Å": {"Mo–Cl": 2.331}, "bond_order": 0.8, "relaxed_force_constant_N_per_m": 167, "ligand's_intrinsic_charge_e": -0.31}, {"ligand": "Cl", "count": 2, "distances_Å": {"Mo–Cl": 2.287}, "bond_order": 0.9, "relaxed_force_constant_N_per_m": 204, "ligand's_intrinsic_charge_e": -0.27}, {"ligand": "OiPr", "count": 1, "distances_Å": {"Mo–O": 1.789}, "bond_order": 1.19, "relaxed_force_constant_N_per_m": 455, "ligand's_intrinsic_charge_e": 0.01}], "angles_degrees": {"Cl–Mo–Cl": [86, 89, 91, 93, 176, 179], "Cl–Mo–O": [84, 91, 92, 97, 170]}, "centre's_charge_e": {"intrinsic": 1.4, "Bader": 2.45}, "dipole_moment_D": 5.15, "highest_filled_level_eV": -8.56, "orbital_gap_eV": 3.27, "zero_point_energy_kJ_per_mol": 276.4, "entropy_at_298_K_J_per_mol_K": 515, "strongest_harmonic_infrared_bands_[cm⁻¹,km/mol]": [[380, 411], [394, 60], [623, 82], [1011, 284], [1123, 99]], "atoms_Å": "Mo 0.000 0.000 0.000; Cl -0.448 2.254 0.158; Cl -1.805 -0.505 1.386; Cl 1.220 0.166 1.927; Cl 0.589 -2.223 -0.117; Cl 1.788 0.495 -1.329; C -3.010 0.783 -2.495; C -2.499 -0.456 -1.792; C -2.452 -1.695 -2.657; O -1.192 -0.192 -1.321; H -2.415 0.992 -3.385; H -2.974 1.647 -1.833; H -4.045 0.618 -2.798; H -3.080 -0.646 -0.879; H -1.850 -1.518 -3.549; H -2.032 -2.537 -2.107; H -3.466 -1.951 -2.967"}}, {"species": "MoCl5", "name": "molybdenum pentachloride", "formula": "Cl5Mo", "spin": "doublet", "⟨S²⟩_in_ωB97M-V": 0.757, "starts_relaxed": {"by the learned potential": 16, "by DFT, until clearly higher": 6}, "in_PBE0-D3(BJ)": {"bonds_to_the_centre": [{"ligand": "Cl", "count": 2, "distances_Å": {"Mo–Cl": 2.229}, "bond_order": 1.02, "relaxed_force_constant_N_per_m": 234, "ligand's_intrinsic_charge_e": -0.21}, {"ligand": "Cl", "count": 2, "distances_Å": {"Mo–Cl": 2.291}, "bond_order": 0.89, "relaxed_force_constant_N_per_m": 210, "ligand's_intrinsic_charge_e": -0.31}, {"ligand": "Cl", "count": 1, "distances_Å": {"Mo–Cl": 2.205}, "bond_order": 1.07, "relaxed_force_constant_N_per_m": 226, "ligand's_intrinsic_charge_e": -0.17}], "angles_degrees": {"Cl–Mo–Cl": [89, 93, 119, 121, 174]}, "centre's_charge_e": {"intrinsic": 1.2, "Bader": 2.09}, "centre's_intrinsic_spin_population": 0.89, "dipole_moment_D": 0.82, "highest_filled_level_eV": -7.73, "orbital_gap_eV": 2.44, "zero_point_energy_kJ_per_mol": 17.7, "entropy_at_298_K_J_per_mol_K": 401, "strongest_harmonic_infrared_bands_[cm⁻¹,km/mol]": [[151, 13], [180, 4], [396, 198], [429, 148], [452, 115]], "atoms_Å": "Mo 0.000 0.000 0.000; Cl -1.721 0.029 -1.417; Cl -1.262 -1.284 1.418; Cl 0.102 1.559 1.590; Cl 1.571 -1.539 -0.168; Cl 1.106 1.438 -1.401"}}, {"species": "OiPr", "name": "isopropoxyl radical", "formula": "C3H7O", "smiles": "CC(C)[O]", "spin": "doublet", "⟨S²⟩_in_ωB97M-V": 0.754}], "notes_on_the_results": {"doubts": ["ωB97M-V's reaction energy is 40 kJ/mol below CCSD(T)'s 222 (both electronic), so the main value is unsure."]}, "run_times": ["search over shapes, conformers and spins, with the learned potential OrbMol-v2, 3 runs (6 to 17 atoms): 14 to 136 s each on 4 vCPUs (AMD EPYC).", "PBE0-D3(BJ) relaxations and vibrations, in the DFT code (17 atoms): 757 s on 8 vCPUs (AMD EPYC).", "single points in four functionals, with PBE0's charges and bond orders, in the DFT code (17 atoms): 320 s on 8 vCPUs (AMD EPYC).", "PBE0-D3(BJ) relaxations and vibrations, in the DFT code, 2 runs (6 to 11 atoms): 35 to 1,957 s each on 4 vCPUs (AMD EPYC).", "single points in four functionals, with PBE0's charges and bond orders, in the DFT code, 2 runs (6 to 11 atoms): 49 to 144 s each on 4 vCPUs (AMD EPYC).", "PBE0 single points without and with spin–orbit coupling, in the DFT code (17 atoms): 39 s on 8 vCPUs (AMD EPYC).", "CCSD(T) in a triple-zeta basis, and MP2 in a quadruple-zeta one, in the DFT code (17 atoms): 29 s on one H200.", "PBE0 single points without and with spin–orbit coupling, in the DFT code, 2 runs (6 to 11 atoms): 33 to 94 s each on 4 vCPUs (AMD EPYC).", "CCSD(T) in a triple-zeta basis, and MP2 in a quadruple-zeta one, in the DFT code (6 atoms): 484 s on 16 vCPUs (AMD EPYC).", "CCSD(T) in a triple-zeta basis, and MP2 in a quadruple-zeta one, in the DFT code (11 atoms): 95 s on 8 vCPUs (AMD EPYC).", "PBE0-D3(BJ) single points of the two unrelaxed fragments, in the DFT code (6 atoms): 18 s on 8 vCPUs (AMD EPYC)."]}